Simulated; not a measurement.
{"formula": "AgGaS2", "space_group": "I-42d", "property": "point defect", "of": {"defect": "Mg on Ga's site"}, "method": {"name": "r²SCAN supercell at one k-point, searched from several starting structures in PBEsol, corrected for its size, and set against HSE06's band edges", "program": "VASP 6.6.1, with our DFT code for the band edges and the permittivity, and pydefect 0.10.1 for the correction", "known_error": "Twenty-four acceptors' levels were 0.26 eV from measured ones on average, and mostly too deep, and localised holes were up to 0.8 eV too deep; formation energies were 0.5 eV off for Schottky and Frenkel pairs, nearly all in halides, and a like calculation of neutral oxygen vacancies was 0.8 eV off."}, "notes": ["Charges from +1 to −1 were calculated, in a supercell of 48 atoms whose images lie 10.5 Å apart. There, at one mean-value k-point, away from Γ, VASP relaxed eight defect structures with PBEsol, and then, with r²SCAN, the best at each charge that the defect held. A relaxation stops, often at its first step in the second functional, once it is predicted to gain under 4 meV more in the first or 8 meV in the second, and that gain is counted. One that runs out of steps may have up to 50 meV left. The size correction (after Kumagai and Oba) uses a static permittivity of 9.0 to 9.1 by axis.", "Only the nearest neighbours are listed, so longer bonds may be left out.", "The remaining notes are on the crystal's structure and ground state.", "r²SCAN puts Cu's and Ag's filled d levels too high, so such a compound's gap is typically 0.6 to 1.1 eV too narrow, and can close."], "caution": "Some of these results are doubtful; see the notes after them.", "values": {"host_band_gap_eV": 2.25, "stable_charges": [0, -1], "further_charges_may_be_stable": true, "transition_levels": [{"charges": "0/-1", "above_valence_band_eV": 0.42, "below_conduction_band_eV": 1.82}], "formation_energy_with_fermi_level_at_valence_band_top_eV": {"+1": 1.75, "0": 0.89, "-1": 1.32}, "formation_energy_with_fermi_level_in_mid_gap_eV": 0.19, "growth_for_these_energies": {"favours_the_defect": "most", "chemical_potentials_from_elements_at_0_K_eV": {"Mg": -3.32, "Ga": -2.29}, "in_equilibrium_with": ["solid AgS₂ (structure by analogy)", "solid Ag₂S from the Materials Project", "solid MgS from the Materials Project"]}, "unpaired_electrons": {"0": 1, "-1": 0}}, "structure": {"cell": {"a": 5.756, "c": 10.391}, "sites": [["Ag", "4a", 0, 0, 0], ["Ga", "4b", 0, 0, 0.5], ["S", "8d", 0.2893, 0.25, 0.125]], "relaxed_in": "r²SCAN", "starting_structure": "a measured one from the Crystallography Open Database"}, "ground_state": {"method": "r²SCAN", "program": "our DFT code", "energy_above_hull_meV_per_atom": 0, "magnetic_order": "none"}, "notes_on_the_results": {"notes": ["Aligned by the mean electrostatic potential, HSE06's valence-band top lies 0.49 eV below r²SCAN's, and its conduction-band bottom 0.22 eV above r²SCAN's, whose gap is 1.54 eV with the supercell's settings. Unless it is said below, a deep level stays put while those edges move, so its depth changes by that edge's shift.", "At the level (0/−1) the hole is localised on and around one Ag (one with 4 S neighbours), though it is at the point of spreading. Its energy is taken from the orbital that it empties, in the distorted cell with that orbital filled, since r²SCAN would spread it out, and moves with the valence-band top from r²SCAN to HSE06. In our tests holes that spread this far over their neighbours came out 0.2 to 0.3 eV too deep in a cell of the usual size. It isn't known whether the defect can turn positive, since no starting structure put a second hole into the first one's distortion.", "At a charge of −1, it has 4 S at 2.39 Å, where Ga had 4 S at 2.29 Å. At a charge of 0 the defect has the localised hole. 20% of its orbital is on one Ag, with 18% in all on two S and 13% in all on two more Ag nearby. The first Ag's 4 bonds to S, of 2.52 to 2.57 Å, shorten by between 0.00 and 0.04 Å.", "The following capture's numbers are only for information, and aren't settled, since the carrier is loosely trapped, and in GaN such a one's emission came out 0.8 eV too low. At a charge of 0 the defect can capture an electron from the conduction-band bottom, which frees 1.82 eV. The atoms then move, by 1.6 amu^½ Å in mass-weighted distance, and give 0.14 eV to phonons, so the emission peaks at 1.69 eV. Of that relaxation, 0.08 eV is the correction for the cell's size, mostly for the ions' polarisation beyond it. The motion and its forces are only those within the cell. They relax too little within the cell for the phonons' energy to be told from noise, but by a classical estimate the band is 0.20 eV wide at half its height at 300 K. As it came, that energy is 31 meV, for a Huang–Rhys factor of 4.3, which is only for information. The two states' parabolas cross 5.3 eV up, which is the classical barrier to capture without light. Any error in HSE06's gap passes into these energies.", "At a charge of 0 at least one starting structure didn't settle, or rearranged the whole cell, and is left out.", "With the Fermi level less than 0.93 eV below the conduction-band bottom its energy is below zero, so it would form until it had pushed the Fermi level back."]}, "run_times": {"this_property": ["Our DFT code, r²SCAN single point (8 atoms, 75 k-points): 6 s on 4 vCPUs (AMD EPYC).", "Our DFT code, HSE06 single point with band energies (8 atoms, 75 k-points, bands at 1 k-point): 32 s on 16 vCPUs (AMD EPYC).", "Our DFT code, r²SCAN single point with band energies (8 atoms, 5×5×5 k-mesh, bands at 4 k-points): 8 s on 4 vCPUs (AMD EPYC).", "Our DFT code, r²SCAN DFPT Γ-point phonons, permittivity and Born charges with their ground state (8 atoms, 5×5×5 k-mesh, further k-points of its own for the field's response): 34 s on 16 vCPUs (AMD EPYC).", "pydefect, finite-size charge corrections, 11 runs: 2 to 3 s each on 4 vCPUs (AMD EPYC), summing to 25 s.", "Its runs, timed or not, include those on the perfect crystal, and any on an element, but not those behind its hull of competing phases."]}}